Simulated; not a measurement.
{"material": "amorphous Al₀.₆Sc₀.₄O₁.₂₉N₀.₁₄ on GaN", "family": "amorphous insulators on GaN and silicon carbide", "design": {"channel": "GaN", "host": "Al", "guest": "Sc", "share": 0.4, "nitrogen": 0.1}, "what": "one periodic stack of amorphous Al₀.₆Sc₀.₄O₁.₂₉N₀.₁₄ and GaN(0001), with two interfaces", "formula": "Al30Ga120Sc20H18N128O72", "method": "Quenched from the melt with the learned potential PET-MAD, and partly relaxed in r²SCAN with the channel's inner planes held. The barriers use this stack's line-up, HSE06 edges for the channel, and dielectric-dependent PBE0 edges for the vibrating glass. The channel is two mirrored halves, whose backs are capped with hydrogen and face each other across a gap.", "check_against_measurements": {"summary": "Barriers for holes were compared with 18 photoemission values from three groups, mostly of simple oxides on GaN. A change of insulator within one group's values was 0.63 eV off, against 1.03 eV for predicting no change, but among the metal oxides alone it was hardly better than predicting no change. Barriers for electrons failed the same check (1.6 eV off, no better than no change), and oxynitrides, the interface's own dipole and the other properties are unchecked.", "properties": {"barrier for holes": {"bar": "missed, with an error in a change of 0.63 eV, where 0.5 was allowed and predicting no change gives 1.03", "least_change_taken_as_resolved": "0.65 eV"}}, "failed": {"barrier for electrons": "an error in a change of 1.63 eV, against a bar of 0.50 and 1.60 for predicting no change"}}, "known_limit": "Against 12 measured cases on GaN and SiC, ten of this method's conduction edges were within about 0.8 eV, as often high as low. MgO's was about 3 eV too low, and that of an oxide of Al and Ti 1.5 eV too high. So a change in the barrier for electrons between insulators was no better than predicting none.", "caveats": ["By our own rule, a cell is partly crystallised if its cations' strongest Bragg peak is over half a perfect crystal's. Glassy ones have 0.15 to 0.4 of it, and some lie between.", "The hybrid's gaps of these glasses can miss those of real films by about 2 eV either way. Silica's is 9.9 eV against a measured 8.9 (Afanas'ev and Stesmans, 2000), and MgO's barriers on GaN are 2.3 eV for holes and 0.1 for electrons, against a measured 1.2 and 2.8 (Supardan and colleagues, 2019)."], "against_photoemission": "This very pair wasn't compared. In the check's Al₂O₃ on GaN, the insulator's conduction edge over the channel's valence edge is 0.13 eV above the median of 3 series of measurements (whose values span 0.8 eV), and the barrier for holes is within 0.1 eV of the median of 2 series of measurements (whose values span 0.8 eV). In the check's Al₀.₆₄Ti₀.₃₆O₁.₆₈ on GaN, the insulator's conduction edge over the channel's valence edge is 1.55 eV above one group's measured value, and the barrier for holes is 0.66 eV above one group's measured value. Nitrogen moves the valence edge, and this design may miss by another amount.", "quench_ps": 13.8, "partly_crystallised": false, "strongest_bragg_peak_of_the_cations": 0.262, "barriers_ev": {"electrons": 1.985, "holes": 0.785}, "r2scan_gap_at_one_k_point_ev": 1.705, "largest_force_left_ev_angstrom": 0.105, "structure_from_learned_potential": {"lattice_angstrom": [[9.567, 5.524, 0.0], [-9.567, 5.524, 0.0], [0.0, 0.0, 45.728]], "sites_fractional": [["Ga", 0.006, 0.4995, 0.6124], ["Ga", 0.1759, 0.8344, 0.6135], ["Ga", 0.0043, 0.9992, 0.6138], ["Ga", 0.1698, 0.3311, 0.6128], ["Ga", 0.3379, 0.6637, 0.6137], ["Ga", 0.3374, 0.1636, 0.6125], ["Ga", 0.5026, 0.4987, 0.6126], ["Ga", 0.665, 0.8279, 0.6134], ["Ga", 0.5051, 0.0015, 0.6144], ["Ga", 0.6707, 0.3311, 0.6125], ["Ga", 0.8369, 0.6723, 0.6138], ["Ga", 0.8387, 0.1689, 0.6135], ["N", 0.1717, 0.6663, 0.5993], ["N", 0.3394, 0.9995, 0.5988], ["N", 0.1698, 0.1644, 0.5995], ["N", 0.3361, 0.4975, 0.5989], ["N", 0.5014, 0.8338, 0.5998], ["N", 0.5038, 0.3323, 0.5993], ["N", 0.6699, 0.6647, 0.5989], ["N", 0.8348, 0.9978, 0.6009], ["N", 0.6707, 0.1651, 0.5992], ["N", 0.8375, 0.5035, 0.6006], ["N", 0.0061, 0.8329, 0.6002], ["N", 0.0044, 0.3329, 0.5987], ["Ga", 0.1677, 0.6669, 0.5568], ["Ga", 0.3344, 0.9998, 0.5565], ["Ga", 0.1671, 0.1665, 0.5567], ["Ga", 0.3335, 0.4998, 0.5565], ["Ga", 0.4998, 0.8336, 0.557], ["Ga", 0.5003, 0.3332, 0.5566], ["Ga", 0.6671, 0.6663, 0.5565], ["Ga", 0.8334, 0.9998, 0.5573], ["Ga", 0.6668, 0.1659, 0.5567], ["Ga", 0.8339, 0.5008, 0.557], ["Ga", 0.001, 0.8332, 0.557], ["Ga", 0.0005, 0.3331, 0.5564], ["N", 0.0, 0.5, 0.5428], ["N", 0.1667, 0.8333, 0.5428], ["N", 0.0, 0.0, 0.5428], ["N", 0.1667, 0.3333, 0.5428], ["N", 0.3333, 0.6667, 0.5428], ["N", 0.3333, 0.1667, 0.5428], ["N", 0.5, 0.5, 0.5428], ["N", 0.6667, 0.8333, 0.5428], ["N", 0.5, 0.0, 0.5428], ["N", 0.6667, 0.3333, 0.5428], ["N", 0.8333, 0.6667, 0.5428], ["N", 0.8333, 0.1667, 0.5428], ["Ga", 0.0, 0.5, 0.5], ["Ga", 0.1667, 0.8333, 0.5], ["Ga", 0.0, 0.0, 0.5], ["Ga", 0.1667, 0.3333, 0.5], ["Ga", 0.3333, 0.6667, 0.5], ["Ga", 0.3333, 0.1667, 0.5], ["Ga", 0.5, 0.5, 0.5], ["Ga", 0.6667, 0.8333, 0.5], ["Ga", 0.5, 0.0, 0.5], ["Ga", 0.6667, 0.3333, 0.5], ["Ga", 0.8333, 0.6667, 0.5], ["Ga", 0.8333, 0.1667, 0.5], ["N", 0.1667, 0.6667, 0.486], ["N", 0.3333, 1.0, 0.486], ["N", 0.1667, 0.1667, 0.486], ["N", 0.3333, 0.5, 0.486], ["N", 0.5, 0.8333, 0.486], ["N", 0.5, 0.3333, 0.486], ["N", 0.6667, 0.6667, 0.486], ["N", 0.8333, 1.0, 0.486], ["N", 0.6667, 0.1667, 0.486], ["N", 0.8333, 0.5, 0.486], ["N", 0.0, 0.8333, 0.486], ["N", 1.0, 0.3333, 0.486], ["Ga", 0.1667, 0.6667, 0.4432], ["Ga", 0.3333, 1.0, 0.4432], ["Ga", 0.1667, 0.1667, 0.4432], ["Ga", 0.3333, 0.5, 0.4432], ["Ga", 0.5, 0.8333, 0.4432], ["Ga", 0.5, 0.3333, 0.4432], ["Ga", 0.6667, 0.6667, 0.4432], ["Ga", 0.8333, 1.0, 0.4432], ["Ga", 0.6667, 0.1667, 0.4432], ["Ga", 0.8333, 0.5, 0.4432], ["Ga", 0.0, 0.8333, 0.4432], ["Ga", 1.0, 0.3333, 0.4432], ["N", 0.0, 0.5, 0.4292], ["N", 0.1667, 0.8333, 0.4292], ["N", 0.0, 0.0, 0.4292], ["N", 0.1667, 0.3333, 0.4292], ["N", 0.3333, 0.6667, 0.4292], ["N", 0.3333, 0.1667, 0.4292], ["N", 0.5, 0.5, 0.4292], ["N", 0.6667, 0.8333, 0.4292], ["N", 0.5, 0.0, 0.4292], ["N", 0.6667, 0.3333, 0.4292], ["N", 0.8333, 0.6667, 0.4292], ["N", 0.8333, 0.1667, 0.4292], ["Ga", 0.0, 0.5, 0.3864], ["Ga", 0.1667, 0.8333, 0.3864], ["Ga", 0.0, 0.0, 0.3864], ["Ga", 0.1667, 0.3333, 0.3864], ["Ga", 0.3333, 0.6667, 0.3864], ["Ga", 0.3333, 0.1667, 0.3864], ["Ga", 0.5, 0.5, 0.3864], ["Ga", 0.6667, 0.8333, 0.3864], ["Ga", 0.5, 0.0, 0.3864], ["Ga", 0.6667, 0.3333, 0.3864], ["Ga", 0.8333, 0.6667, 0.3864], ["Ga", 0.8333, 0.1667, 0.3864], ["N", 0.1667, 0.6667, 0.3724], ["N", 0.3333, 1.0, 0.3724], ["N", 0.1667, 0.1667, 0.3724], ["N", 0.3333, 0.5, 0.3724], ["N", 0.5, 0.8333, 0.3724], ["N", 0.5, 0.3333, 0.3724], ["N", 0.6667, 0.6667, 0.3724], ["N", 0.8333, 1.0, 0.3724], ["N", 0.6667, 0.1667, 0.3724], ["N", 0.8333, 0.5, 0.3724], ["N", 0.0, 0.8333, 0.3724], ["N", 1.0, 0.3333, 0.3724], ["H", 0.3333, 1.0, 0.3501], ["H", 0.1667, 0.1667, 0.3501], ["H", 0.3333, 0.5, 0.3501], ["H", 0.5, 0.8333, 0.3501], ["H", 0.6667, 0.6667, 0.3501], ["H", 0.6667, 0.1667, 0.3501], ["H", 0.8333, 0.5, 0.3501], ["H", 0.0, 0.8333, 0.3501], ["H", 1.0, 0.3333, 0.3501], ["Ga", 0.998, 0.5008, 0.0004], ["Ga", 0.1698, 0.8385, 0.9968], ["Ga", 0.0014, 0.9991, 0.0014], ["Ga", 0.1648, 0.3328, 0.0012], ["Ga", 0.3312, 0.6666, 0.0015], ["Ga", 0.3376, 0.1649, 0.0006], ["Ga", 0.4976, 0.4991, 1.0], ["Ga", 0.6585, 0.8232, 0.0023], ["Ga", 0.5012, 0.9983, 0.0002], ["Ga", 0.6713, 0.3376, 0.0015], ["Ga", 0.8388, 0.6704, 0.0021], ["Ga", 0.831, 0.1617, 0.9997], ["N", 0.1633, 0.6691, 0.0132], ["N", 0.3356, 0.9992, 0.0143], ["N", 0.1704, 0.1682, 0.0136], ["N", 0.3318, 0.4982, 0.0147], ["N", 0.4961, 0.8319, 0.0156], ["N", 0.5017, 0.3341, 0.0143], ["N", 0.6669, 0.6613, 0.0145], ["N", 0.8297, 0.9942, 0.0142], ["N", 0.6682, 0.1678, 0.0133], ["N", 0.836, 0.5017, 0.0152], ["N", 0.0059, 0.8371, 0.0147], ["N", 0.9957, 0.3318, 0.0141], ["Ga", 0.166, 0.6679, 0.0563], ["Ga", 0.3332, 0.9992, 0.0566], ["Ga", 0.1678, 0.1671, 0.0568], ["Ga", 0.3335, 0.4997, 0.0571], ["Ga", 0.4992, 0.8334, 0.0576], ["Ga", 0.5001, 0.3336, 0.0569], ["Ga", 0.6665, 0.6655, 0.0572], ["Ga", 0.8329, 0.9993, 0.0569], ["Ga", 0.6668, 0.1666, 0.0566], ["Ga", 0.834, 0.5001, 0.0575], ["Ga", 0.002, 0.8342, 0.0569], ["Ga", 0.9992, 0.3332, 0.0569], ["N", 0.0, 0.5, 0.0708], ["N", 0.1667, 0.8333, 0.0708], ["N", 0.0, 0.0, 0.0708], ["N", 0.1667, 0.3333, 0.0708], ["N", 0.3333, 0.6667, 0.0708], ["N", 0.3333, 0.1667, 0.0708], ["N", 0.5, 0.5, 0.0708], ["N", 0.6667, 0.8333, 0.0708], ["N", 0.5, 0.0, 0.0708], ["N", 0.6667, 0.3333, 0.0708], ["N", 0.8333, 0.6667, 0.0708], ["N", 0.8333, 0.1667, 0.0708], ["Ga", 0.0, 0.5, 0.1136], ["Ga", 0.1667, 0.8333, 0.1136], ["Ga", 0.0, 0.0, 0.1136], ["Ga", 0.1667, 0.3333, 0.1136], ["Ga", 0.3333, 0.6667, 0.1136], ["Ga", 0.3333, 0.1667, 0.1136], ["Ga", 0.5, 0.5, 0.1136], ["Ga", 0.6667, 0.8333, 0.1136], ["Ga", 0.5, 0.0, 0.1136], ["Ga", 0.6667, 0.3333, 0.1136], ["Ga", 0.8333, 0.6667, 0.1136], ["Ga", 0.8333, 0.1667, 0.1136], ["N", 0.1667, 0.6667, 0.1276], ["N", 0.3333, 1.0, 0.1276], ["N", 0.1667, 0.1667, 0.1276], ["N", 0.3333, 0.5, 0.1276], ["N", 0.5, 0.8333, 0.1276], ["N", 0.5, 0.3333, 0.1276], ["N", 0.6667, 0.6667, 0.1276], ["N", 0.8333, 1.0, 0.1276], ["N", 0.6667, 0.1667, 0.1276], ["N", 0.8333, 0.5, 0.1276], ["N", 0.0, 0.8333, 0.1276], ["N", 1.0, 0.3333, 0.1276], ["Ga", 0.1667, 0.6667, 0.1704], ["Ga", 0.3333, 1.0, 0.1704], ["Ga", 0.1667, 0.1667, 0.1704], ["Ga", 0.3333, 0.5, 0.1704], ["Ga", 0.5, 0.8333, 0.1704], ["Ga", 0.5, 0.3333, 0.1704], ["Ga", 0.6667, 0.6667, 0.1704], ["Ga", 0.8333, 1.0, 0.1704], ["Ga", 0.6667, 0.1667, 0.1704], ["Ga", 0.8333, 0.5, 0.1704], ["Ga", 0.0, 0.8333, 0.1704], ["Ga", 1.0, 0.3333, 0.1704], ["N", 0.0, 0.5, 0.1844], ["N", 0.1667, 0.8333, 0.1844], ["N", 0.0, 0.0, 0.1844], ["N", 0.1667, 0.3333, 0.1844], ["N", 0.3333, 0.6667, 0.1844], ["N", 0.3333, 0.1667, 0.1844], ["N", 0.5, 0.5, 0.1844], ["N", 0.6667, 0.8333, 0.1844], ["N", 0.5, 0.0, 0.1844], ["N", 0.6667, 0.3333, 0.1844], ["N", 0.8333, 0.6667, 0.1844], ["N", 0.8333, 0.1667, 0.1844], ["Ga", 0.0, 0.5, 0.2272], ["Ga", 0.1667, 0.8333, 0.2272], ["Ga", 0.0, 0.0, 0.2272], ["Ga", 0.1667, 0.3333, 0.2272], ["Ga", 0.3333, 0.6667, 0.2272], ["Ga", 0.3333, 0.1667, 0.2272], ["Ga", 0.5, 0.5, 0.2272], ["Ga", 0.6667, 0.8333, 0.2272], ["Ga", 0.5, 0.0, 0.2272], ["Ga", 0.6667, 0.3333, 0.2272], ["Ga", 0.8333, 0.6667, 0.2272], ["Ga", 0.8333, 0.1667, 0.2272], ["N", 0.1667, 0.6667, 0.2412], ["N", 0.3333, 1.0, 0.2412], ["N", 0.1667, 0.1667, 0.2412], ["N", 0.3333, 0.5, 0.2412], ["N", 0.5, 0.8333, 0.2412], ["N", 0.5, 0.3333, 0.2412], ["N", 0.6667, 0.6667, 0.2412], ["N", 0.8333, 1.0, 0.2412], ["N", 0.6667, 0.1667, 0.2412], ["N", 0.8333, 0.5, 0.2412], ["N", 0.0, 0.8333, 0.2412], ["N", 1.0, 0.3333, 0.2412], ["H", 0.3333, 1.0, 0.2635], ["H", 0.1667, 0.1667, 0.2635], ["H", 0.3333, 0.5, 0.2635], ["H", 0.5, 0.8333, 0.2635], ["H", 0.6667, 0.6667, 0.2635], ["H", 0.6667, 0.1667, 0.2635], ["H", 0.8333, 0.5, 0.2635], ["H", 0.0, 0.8333, 0.2635], ["H", 1.0, 0.3333, 0.2635], ["O", 0.3055, 0.38, 0.8592], ["O", 0.2795, 0.8108, 0.8726], ["O", 0.4057, 0.0426, 0.906], ["Al", 0.9169, 0.8551, 0.6797], ["Sc", 0.4483, 0.629, 0.9331], ["Al", 0.5923, 0.7755, 0.7677], ["Al", 0.4518, 0.7442, 0.8154], ["O", 0.1989, 0.885, 0.9575], ["O", 0.0093, 0.2103, 0.7032], ["Sc", 0.8497, 0.5207, 0.6763], ["Sc", 0.1876, 0.6669, 0.6781], ["Al", 0.366, 0.0101, 0.9441], ["N", 0.9013, 0.7659, 0.7972], ["Al", 0.8002, 0.8154, 0.8245], ["O", 0.4947, 0.4894, 0.6533], ["O", 0.5179, 0.0182, 0.6559], ["O", 0.1684, 0.8762, 0.8271], ["Al", 0.3498, 0.9886, 0.6729], ["Al", 0.7747, 0.6329, 0.7707], ["N", 0.6607, 0.4932, 0.6992], ["O", 0.3437, 0.1561, 0.8622], ["O", 0.9583, 0.6182, 0.8508], ["O", 0.0476, 0.5981, 0.801], ["N", 0.2775, 0.5901, 0.8254], ["N", 0.286, 0.4092, 0.7557], ["Al", 0.2706, 0.2841, 0.7837], ["O", 0.5965, 0.7774, 0.9642], ["O", 0.6874, 0.3867, 0.9612], ["O", 0.0409, 0.3186, 0.8591], ["O", 0.4892, 0.9067, 0.8305], ["O", 0.0146, 0.991, 0.6541], ["O", 0.7937, 0.8738, 0.9207], ["Al", 0.0401, 0.6718, 0.7379], ["O", 0.6774, 0.3276, 0.6531], ["Al", 0.1925, 0.4048, 0.836], ["Al", 0.7048, 0.1936, 0.6758], ["O", 0.0117, 0.0143, 0.9609], ["O", 0.0429, 0.8544, 0.8938], ["Sc", 0.1148, 0.3764, 0.7322], ["Sc", 0.5043, 0.3156, 0.6779], ["N", 0.1691, 0.0826, 0.7804], ["O", 0.1712, 0.4779, 0.6934], ["Al", 0.0189, 0.0955, 0.7941], ["Al", 0.5954, 0.0955, 0.8261], ["O", 0.3389, 0.3388, 0.6968], ["Al", 0.3285, 0.4839, 0.6742], ["N", 0.7744, 0.7333, 0.8601], ["O", 0.7041, 0.9516, 0.8711], ["O", 0.1154, 0.3202, 0.9609], ["Al", 0.6371, 0.5045, 0.891], ["Sc", 0.5501, 0.8356, 0.6847], ["Al", 0.1434, 0.4878, 0.947], ["O", 0.4202, 0.3484, 0.8071], ["O", 0.0145, 0.5007, 0.6531], ["O", 0.9887, 0.4953, 0.957], ["O", 0.1645, 0.326, 0.6535], ["Sc", 0.9503, 0.8443, 0.9333], ["N", 0.1616, 0.8363, 0.7571], ["O", 0.5064, 0.9935, 0.9596], ["O", 0.6945, 0.0472, 0.6988], ["Sc", 0.3374, 0.8074, 0.7448], ["Sc", 0.8637, 0.1177, 0.852], ["O", 0.7764, 0.1564, 0.8153], ["O", 0.6252, 0.9087, 0.7428], ["Al", 0.6955, 0.7948, 0.888], ["O", 0.5381, 0.1841, 0.8059], ["O", 0.8534, 0.3554, 0.6969], ["O", 0.7289, 0.4941, 0.7987], ["Sc", 0.7111, 0.3723, 0.7302], ["O", 0.5295, 0.335, 0.911], ["Al", 0.4123, 0.3205, 0.8451], ["O", 0.8308, 0.6913, 0.6565], ["Sc", 0.6597, 0.9424, 0.9404], ["Sc", 0.161, 0.1403, 0.6838], ["Al", 0.9897, 0.15, 0.9458], ["O", 0.7258, 0.2097, 0.753], ["O", 0.3345, 0.6384, 0.6538], ["O", 0.4804, 0.6207, 0.6989], ["O", 0.3453, 0.1468, 0.6527], ["O", 0.0216, 0.6725, 0.699], ["O", 0.3645, 0.8351, 0.6994], ["Al", 0.9024, 0.6958, 0.8774], ["Sc", 0.2746, 0.0399, 0.7443], ["O", 0.3908, 0.1735, 0.9608], ["Sc", 0.4715, 0.4742, 0.732], ["O", 0.6325, 0.7826, 0.8067], ["O", 0.2959, 0.6224, 0.9628], ["O", 0.6288, 0.779, 0.6519], ["O", 0.476, 0.4722, 0.9594], ["Al", 0.5164, 0.343, 0.9483], ["O", 0.0168, 0.1588, 0.9088], ["O", 0.8991, 0.0845, 0.7666], ["O", 0.4118, 0.7256, 0.7764], ["O", 0.6346, 0.6487, 0.7566], ["O", 0.8619, 0.5732, 0.7477], ["O", 0.8271, 0.1236, 0.9593], ["O", 0.1593, 0.6032, 0.7417], ["O", 0.8506, 0.2054, 0.6532], ["Al", 0.844, 0.208, 0.778], ["O", 0.8821, 0.6823, 0.963], ["O", 0.5788, 0.388, 0.8601], ["O", 0.5155, 0.8179, 0.9113], ["O", 0.279, 0.0498, 0.7012], ["O", 0.5791, 0.1952, 0.7035], ["O", 0.0105, 0.9738, 0.7095], ["O", 0.4413, 0.0124, 0.7484], ["Al", 0.6391, 0.6383, 0.6778], ["Sc", 0.4889, 0.9226, 0.8782], ["Sc", 0.8532, 0.0141, 0.7212], ["Al", 0.1027, 0.8874, 0.7917], ["Al", 0.5024, 0.2073, 0.8831], ["Sc", 0.1653, 0.3264, 0.8922], ["O", 0.564, 0.6126, 0.9002], ["Al", 0.6044, 0.069, 0.7312], ["Sc", 0.1737, 0.5354, 0.783], ["O", 0.1349, 0.2773, 0.8076], ["O", 0.2164, 0.8401, 0.6531], ["Sc", 0.164, 0.6922, 0.8393], ["O", 0.5404, 0.3495, 0.7543], ["O", 0.2308, 0.4988, 0.9143], ["O", 0.5951, 0.1327, 0.8648], ["O", 0.0003, 0.3615, 0.7696], ["Al", 0.8995, 0.6034, 0.8144], ["Al", 0.5665, 0.3381, 0.7924], ["N", 0.814, 0.5757, 0.9078], ["Al", 0.0072, 0.337, 0.6738], ["Al", 0.8448, 0.5265, 0.9435], ["O", 0.7562, 0.8145, 0.6976], ["O", 0.9189, 0.0061, 0.8256], ["Sc", 0.2182, 0.9512, 0.8697]]}, "structure_after_r2scan": {"lattice_angstrom": [[9.567, 5.524, 0.0], [-9.567, 5.524, 0.0], [0.0, 0.0, 45.728]], "sites_fractional": [["Ga", 0.004, 0.5012, 0.6124], ["Ga", 0.173, 0.8345, 0.6128], ["Ga", 0.0029, 0.9959, 0.6158], ["Ga", 0.1679, 0.3318, 0.6121], ["Ga", 0.3359, 0.6655, 0.6137], ["Ga", 0.336, 0.1646, 0.6114], ["Ga", 0.501, 0.5004, 0.6125], ["Ga", 0.6643, 0.8293, 0.6149], ["Ga", 0.5026, 0.0009, 0.6141], ["Ga", 0.6685, 0.3312, 0.6122], ["Ga", 0.8336, 0.6717, 0.6136], ["Ga", 0.8369, 0.1696, 0.6137], ["N", 0.1702, 0.6667, 0.5991], ["N", 0.3378, 0.9994, 0.5983], ["N", 0.1661, 0.163, 0.5997], ["N", 0.3343, 0.4991, 0.5988], ["N", 0.5012, 0.834, 0.6], ["N", 0.5031, 0.3343, 0.5989], ["N", 0.6676, 0.667, 0.599], ["N", 0.8353, 0.9987, 0.6019], ["N", 0.669, 0.1652, 0.5992], ["N", 0.8355, 0.5033, 0.6003], ["N", 0.0036, 0.8325, 0.5999], ["N", 0.0021, 0.334, 0.5987], ["Ga", 0.1676, 0.6669, 0.5568], ["Ga", 0.3343, 0.9996, 0.5564], ["Ga", 0.1659, 0.1657, 0.557], ["Ga", 0.3334, 0.5002, 0.5566], ["Ga", 0.5001, 0.8337, 0.5573], ["Ga", 0.5005, 0.3338, 0.5565], ["Ga", 0.6668, 0.667, 0.5567], ["Ga", 0.8337, 0.9996, 0.558], ["Ga", 0.6666, 0.1658, 0.5568], ["Ga", 0.8337, 0.501, 0.5571], ["Ga", 0.0006, 0.8335, 0.5571], ["Ga", 0.0001, 0.3334, 0.5565], ["N", 0.0, 0.5, 0.5428], ["N", 0.1667, 0.8333, 0.5428], ["N", 0.0, 0.0, 0.5428], ["N", 0.1667, 0.3333, 0.5428], ["N", 0.3333, 0.6667, 0.5428], ["N", 0.3333, 0.1667, 0.5428], ["N", 0.5, 0.5, 0.5428], ["N", 0.6667, 0.8333, 0.5428], ["N", 0.5, 0.0, 0.5428], ["N", 0.6667, 0.3333, 0.5428], ["N", 0.8333, 0.6667, 0.5428], ["N", 0.8333, 0.1667, 0.5428], ["Ga", 0.0, 0.5, 0.5], ["Ga", 0.1667, 0.8333, 0.5], ["Ga", 0.0, 0.0, 0.5], ["Ga", 0.1667, 0.3333, 0.5], ["Ga", 0.3333, 0.6667, 0.5], ["Ga", 0.3333, 0.1667, 0.5], ["Ga", 0.5, 0.5, 0.5], ["Ga", 0.6667, 0.8333, 0.5], ["Ga", 0.5, 0.0, 0.5], ["Ga", 0.6667, 0.3333, 0.5], ["Ga", 0.8333, 0.6667, 0.5], ["Ga", 0.8333, 0.1667, 0.5], ["N", 0.1667, 0.6667, 0.486], ["N", 0.3333, 1.0, 0.486], ["N", 0.1667, 0.1667, 0.486], ["N", 0.3333, 0.5, 0.486], ["N", 0.5, 0.8333, 0.486], ["N", 0.5, 0.3333, 0.486], ["N", 0.6667, 0.6667, 0.486], ["N", 0.8333, 1.0, 0.486], ["N", 0.6667, 0.1667, 0.486], ["N", 0.8333, 0.5, 0.486], ["N", 0.0, 0.8333, 0.486], ["N", 1.0, 0.3333, 0.486], ["Ga", 0.1667, 0.6667, 0.4432], ["Ga", 0.3333, 1.0, 0.4432], ["Ga", 0.1667, 0.1667, 0.4432], ["Ga", 0.3333, 0.5, 0.4432], ["Ga", 0.5, 0.8333, 0.4432], ["Ga", 0.5, 0.3333, 0.4432], ["Ga", 0.6667, 0.6667, 0.4432], ["Ga", 0.8333, 1.0, 0.4432], ["Ga", 0.6667, 0.1667, 0.4432], ["Ga", 0.8333, 0.5, 0.4432], ["Ga", 0.0, 0.8333, 0.4432], ["Ga", 1.0, 0.3333, 0.4432], ["N", 0.0, 0.5, 0.4292], ["N", 0.1667, 0.8333, 0.4292], ["N", 0.0, 0.0, 0.4292], ["N", 0.1667, 0.3333, 0.4292], ["N", 0.3333, 0.6667, 0.4292], ["N", 0.3333, 0.1667, 0.4292], ["N", 0.5, 0.5, 0.4292], ["N", 0.6667, 0.8333, 0.4292], ["N", 0.5, 0.0, 0.4292], ["N", 0.6667, 0.3333, 0.4292], ["N", 0.8333, 0.6667, 0.4292], ["N", 0.8333, 0.1667, 0.4292], ["Ga", 0.0, 0.5, 0.3864], ["Ga", 0.1667, 0.8333, 0.3864], ["Ga", 0.0, 0.0, 0.3864], ["Ga", 0.1667, 0.3333, 0.3864], ["Ga", 0.3333, 0.6667, 0.3864], ["Ga", 0.3333, 0.1667, 0.3864], ["Ga", 0.5, 0.5, 0.3864], ["Ga", 0.6667, 0.8333, 0.3864], ["Ga", 0.5, 0.0, 0.3864], ["Ga", 0.6667, 0.3333, 0.3864], ["Ga", 0.8333, 0.6667, 0.3864], ["Ga", 0.8333, 0.1667, 0.3864], ["N", 0.1667, 0.6667, 0.3724], ["N", 0.3333, 1.0, 0.3724], ["N", 0.1667, 0.1667, 0.3724], ["N", 0.3333, 0.5, 0.3724], ["N", 0.5, 0.8333, 0.3724], ["N", 0.5, 0.3333, 0.3724], ["N", 0.6667, 0.6667, 0.3724], ["N", 0.8333, 1.0, 0.3724], ["N", 0.6667, 0.1667, 0.3724], ["N", 0.8333, 0.5, 0.3724], ["N", 0.0, 0.8333, 0.3724], ["N", 1.0, 0.3333, 0.3724], ["H", 0.3333, 1.0, 0.3501], ["H", 0.1667, 0.1667, 0.3501], ["H", 0.3333, 0.5, 0.3501], ["H", 0.5, 0.8333, 0.3501], ["H", 0.6667, 0.6667, 0.3501], ["H", 0.6667, 0.1667, 0.3501], ["H", 0.8333, 0.5, 0.3501], ["H", 0.0, 0.8333, 0.3501], ["H", 1.0, 0.3333, 0.3501], ["Ga", 0.9951, 0.5018, 1.0], ["Ga", 0.1684, 0.8394, 0.9967], ["Ga", 0.9987, 0.9989, 0.0006], ["Ga", 0.1626, 0.3338, 0.0008], ["Ga", 0.3285, 0.6669, 0.0014], ["Ga", 0.3354, 0.1658, 0.0004], ["Ga", 0.4952, 0.5001, 0.9997], ["Ga", 0.6559, 0.8244, 0.0015], ["Ga", 0.4989, 0.9996, 0.9999], ["Ga", 0.6689, 0.3388, 0.0009], ["Ga", 0.8367, 0.6715, 0.0018], ["Ga", 0.8288, 0.1624, 0.9994], ["N", 0.1608, 0.6695, 0.0133], ["N", 0.334, 0.0007, 0.0143], ["N", 0.1678, 0.1686, 0.0132], ["N", 0.3298, 0.4987, 0.0146], ["N", 0.494, 0.833, 0.0153], ["N", 0.4998, 0.3352, 0.0142], ["N", 0.6646, 0.6627, 0.0142], ["N", 0.8277, 0.9948, 0.014], ["N", 0.6664, 0.1691, 0.0131], ["N", 0.8337, 0.5026, 0.015], ["N", 0.0043, 0.8379, 0.0144], ["N", 0.9938, 0.3329, 0.0139], ["Ga", 0.1655, 0.6679, 0.0562], ["Ga", 0.3331, 0.9994, 0.0565], ["Ga", 0.1673, 0.1671, 0.0565], ["Ga", 0.3331, 0.4998, 0.057], ["Ga", 0.4989, 0.8336, 0.0573], ["Ga", 0.4999, 0.3337, 0.0567], ["Ga", 0.6663, 0.6658, 0.0569], ["Ga", 0.8326, 0.9992, 0.0567], ["Ga", 0.6666, 0.1668, 0.0564], ["Ga", 0.8338, 0.5003, 0.0573], ["Ga", 0.0019, 0.8344, 0.0567], ["Ga", 0.9988, 0.3334, 0.0567], ["N", 0.0, 0.5, 0.0708], ["N", 0.1667, 0.8333, 0.0708], ["N", 0.0, 0.0, 0.0708], ["N", 0.1667, 0.3333, 0.0708], ["N", 0.3333, 0.6667, 0.0708], ["N", 0.3333, 0.1667, 0.0708], ["N", 0.5, 0.5, 0.0708], ["N", 0.6667, 0.8333, 0.0708], ["N", 0.5, 0.0, 0.0708], ["N", 0.6667, 0.3333, 0.0708], ["N", 0.8333, 0.6667, 0.0708], ["N", 0.8333, 0.1667, 0.0708], ["Ga", 0.0, 0.5, 0.1136], ["Ga", 0.1667, 0.8333, 0.1136], ["Ga", 0.0, 0.0, 0.1136], ["Ga", 0.1667, 0.3333, 0.1136], ["Ga", 0.3333, 0.6667, 0.1136], ["Ga", 0.3333, 0.1667, 0.1136], ["Ga", 0.5, 0.5, 0.1136], ["Ga", 0.6667, 0.8333, 0.1136], ["Ga", 0.5, 0.0, 0.1136], ["Ga", 0.6667, 0.3333, 0.1136], ["Ga", 0.8333, 0.6667, 0.1136], ["Ga", 0.8333, 0.1667, 0.1136], ["N", 0.1667, 0.6667, 0.1276], ["N", 0.3333, 1.0, 0.1276], ["N", 0.1667, 0.1667, 0.1276], ["N", 0.3333, 0.5, 0.1276], ["N", 0.5, 0.8333, 0.1276], ["N", 0.5, 0.3333, 0.1276], ["N", 0.6667, 0.6667, 0.1276], ["N", 0.8333, 1.0, 0.1276], ["N", 0.6667, 0.1667, 0.1276], ["N", 0.8333, 0.5, 0.1276], ["N", 0.0, 0.8333, 0.1276], ["N", 1.0, 0.3333, 0.1276], ["Ga", 0.1667, 0.6667, 0.1704], ["Ga", 0.3333, 1.0, 0.1704], ["Ga", 0.1667, 0.1667, 0.1704], ["Ga", 0.3333, 0.5, 0.1704], ["Ga", 0.5, 0.8333, 0.1704], ["Ga", 0.5, 0.3333, 0.1704], ["Ga", 0.6667, 0.6667, 0.1704], ["Ga", 0.8333, 1.0, 0.1704], ["Ga", 0.6667, 0.1667, 0.1704], ["Ga", 0.8333, 0.5, 0.1704], ["Ga", 0.0, 0.8333, 0.1704], ["Ga", 1.0, 0.3333, 0.1704], ["N", 0.0, 0.5, 0.1844], ["N", 0.1667, 0.8333, 0.1844], ["N", 0.0, 0.0, 0.1844], ["N", 0.1667, 0.3333, 0.1844], ["N", 0.3333, 0.6667, 0.1844], ["N", 0.3333, 0.1667, 0.1844], ["N", 0.5, 0.5, 0.1844], ["N", 0.6667, 0.8333, 0.1844], ["N", 0.5, 0.0, 0.1844], ["N", 0.6667, 0.3333, 0.1844], ["N", 0.8333, 0.6667, 0.1844], ["N", 0.8333, 0.1667, 0.1844], ["Ga", 0.0, 0.5, 0.2272], ["Ga", 0.1667, 0.8333, 0.2272], ["Ga", 0.0, 0.0, 0.2272], ["Ga", 0.1667, 0.3333, 0.2272], ["Ga", 0.3333, 0.6667, 0.2272], ["Ga", 0.3333, 0.1667, 0.2272], ["Ga", 0.5, 0.5, 0.2272], ["Ga", 0.6667, 0.8333, 0.2272], ["Ga", 0.5, 0.0, 0.2272], ["Ga", 0.6667, 0.3333, 0.2272], ["Ga", 0.8333, 0.6667, 0.2272], ["Ga", 0.8333, 0.1667, 0.2272], ["N", 0.1667, 0.6667, 0.2412], ["N", 0.3333, 1.0, 0.2412], ["N", 0.1667, 0.1667, 0.2412], ["N", 0.3333, 0.5, 0.2412], ["N", 0.5, 0.8333, 0.2412], ["N", 0.5, 0.3333, 0.2412], ["N", 0.6667, 0.6667, 0.2412], ["N", 0.8333, 1.0, 0.2412], ["N", 0.6667, 0.1667, 0.2412], ["N", 0.8333, 0.5, 0.2412], ["N", 0.0, 0.8333, 0.2412], ["N", 1.0, 0.3333, 0.2412], ["H", 0.3333, 1.0, 0.2635], ["H", 0.1667, 0.1667, 0.2635], ["H", 0.3333, 0.5, 0.2635], ["H", 0.5, 0.8333, 0.2635], ["H", 0.6667, 0.6667, 0.2635], ["H", 0.6667, 0.1667, 0.2635], ["H", 0.8333, 0.5, 0.2635], ["H", 0.0, 0.8333, 0.2635], ["H", 1.0, 0.3333, 0.2635], ["O", 0.2804, 0.3756, 0.8571], ["O", 0.2615, 0.8111, 0.8717], ["O", 0.3983, 0.0439, 0.9055], ["Al", 0.9438, 0.8405, 0.6844], ["Sc", 0.4386, 0.6292, 0.9329], ["Al", 0.5596, 0.7694, 0.7662], ["Al", 0.4255, 0.7419, 0.8147], ["O", 0.1989, 0.8842, 0.9577], ["O", 0.0056, 0.2132, 0.7013], ["Sc", 0.831, 0.5168, 0.6747], ["Sc", 0.1796, 0.6696, 0.6784], ["Al", 0.3617, 0.0119, 0.9436], ["N", 0.8786, 0.7669, 0.7962], ["Al", 0.7743, 0.8141, 0.823], ["O", 0.4903, 0.4968, 0.6528], ["O", 0.5099, 0.0129, 0.6553], ["O", 0.1452, 0.8748, 0.8269], ["Al", 0.3439, 0.9895, 0.6717], ["Al", 0.7529, 0.6338, 0.7695], ["N", 0.6544, 0.4925, 0.6979], ["O", 0.3266, 0.1565, 0.8621], ["O", 0.9333, 0.6152, 0.8502], ["O", 0.0234, 0.6013, 0.8003], ["N", 0.2504, 0.5872, 0.8245], ["N", 0.2668, 0.4041, 0.7537], ["Al", 0.2463, 0.2808, 0.7827], ["O", 0.5904, 0.7792, 0.9636], ["O", 0.6815, 0.388, 0.9608], ["O", 0.0165, 0.3165, 0.8577], ["O", 0.4673, 0.9065, 0.8294], ["O", 0.019, 0.9794, 0.656], ["O", 0.778, 0.8738, 0.9191], ["Al", 0.0202, 0.6813, 0.7363], ["O", 0.6743, 0.3282, 0.6527], ["Al", 0.1663, 0.4008, 0.8341], ["Al", 0.7073, 0.1993, 0.6767], ["O", 0.0014, 0.0111, 0.9602], ["O", 0.0241, 0.8552, 0.8923], ["Sc", 0.0984, 0.3794, 0.7309], ["Sc", 0.4967, 0.3139, 0.6778], ["N", 0.1442, 0.0801, 0.7796], ["O", 0.1701, 0.4825, 0.6924], ["Al", 0.9934, 0.0917, 0.7927], ["Al", 0.5731, 0.0946, 0.8244], ["O", 0.3357, 0.3443, 0.6952], ["Al", 0.3306, 0.4916, 0.6735], ["N", 0.753, 0.7335, 0.8589], ["O", 0.6842, 0.952, 0.8702], ["O", 0.1095, 0.3205, 0.9608], ["Al", 0.6214, 0.5041, 0.8904], ["Sc", 0.5323, 0.839, 0.6847], ["Al", 0.1353, 0.4877, 0.9468], ["O", 0.3969, 0.3448, 0.8059], ["O", 0.0109, 0.5054, 0.6532], ["O", 0.9811, 0.4968, 0.9566], ["O", 0.1614, 0.3306, 0.6525], ["Sc", 0.9297, 0.8395, 0.9316], ["N", 0.14, 0.8366, 0.7571], ["O", 0.5031, 0.9971, 0.9593], ["O", 0.6898, 0.0482, 0.6992], ["Sc", 0.3241, 0.8177, 0.7441], ["Sc", 0.838, 0.1181, 0.8501], ["O", 0.754, 0.1553, 0.8132], ["O", 0.5653, 0.8893, 0.7399], ["Al", 0.6744, 0.7945, 0.8868], ["O", 0.5162, 0.1847, 0.8048], ["O", 0.8506, 0.3636, 0.6974], ["O", 0.7069, 0.4949, 0.7976], ["Sc", 0.702, 0.3749, 0.7303], ["O", 0.5212, 0.3347, 0.9106], ["Al", 0.3914, 0.319, 0.844], ["O", 0.8207, 0.6843, 0.6548], ["Sc", 0.6509, 0.9439, 0.9395], ["Sc", 0.1621, 0.1464, 0.6822], ["Al", 0.9842, 0.1505, 0.9457], ["O", 0.702, 0.205, 0.7525], ["O", 0.3314, 0.6477, 0.654], ["O", 0.4799, 0.6285, 0.6982], ["O", 0.3449, 0.1501, 0.651], ["O", 0.0026, 0.7097, 0.6972], ["O", 0.3495, 0.8408, 0.6981], ["Al", 0.8823, 0.6985, 0.8762], ["Sc", 0.2326, 0.0328, 0.7414], ["O", 0.3855, 0.1745, 0.9604], ["Sc", 0.457, 0.4741, 0.7311], ["O", 0.605, 0.7803, 0.8051], ["O", 0.2876, 0.62, 0.963], ["O", 0.6324, 0.7919, 0.654], ["O", 0.4701, 0.4727, 0.9593], ["Al", 0.5103, 0.344, 0.9478], ["O", 0.0089, 0.1602, 0.9087], ["O", 0.8768, 0.0822, 0.7641], ["O", 0.3798, 0.7196, 0.7762], ["O", 0.6134, 0.6511, 0.7555], ["O", 0.8442, 0.5773, 0.7466], ["O", 0.8212, 0.1232, 0.9592], ["O", 0.1361, 0.6087, 0.7375], ["O", 0.8492, 0.2113, 0.6532], ["Al", 0.8247, 0.2075, 0.7762], ["O", 0.8741, 0.6835, 0.9626], ["O", 0.5579, 0.3877, 0.8595], ["O", 0.504, 0.8177, 0.9106], ["O", 0.2816, 0.0618, 0.6987], ["O", 0.5749, 0.197, 0.7022], ["O", 0.0317, 0.9905, 0.7122], ["O", 0.4145, 0.0201, 0.7457], ["Al", 0.6458, 0.6519, 0.678], ["Sc", 0.4713, 0.9234, 0.8775], ["Sc", 0.861, 0.0182, 0.7181], ["Al", 0.0813, 0.8876, 0.7914], ["Al", 0.4878, 0.2086, 0.882], ["Sc", 0.1445, 0.3286, 0.8905], ["O", 0.547, 0.6102, 0.8995], ["Al", 0.5811, 0.0677, 0.73], ["Sc", 0.1471, 0.5443, 0.7813], ["O", 0.1086, 0.2739, 0.8058], ["O", 0.2088, 0.8398, 0.6523], ["Sc", 0.1386, 0.6881, 0.8393], ["O", 0.5305, 0.3572, 0.7529], ["O", 0.219, 0.4995, 0.9139], ["O", 0.5792, 0.1339, 0.863], ["O", 0.9794, 0.3635, 0.7677], ["Al", 0.875, 0.6054, 0.8139], ["Al", 0.5451, 0.3382, 0.791], ["N", 0.7995, 0.582, 0.9076], ["Al", 0.0094, 0.3427, 0.6722], ["Al", 0.8361, 0.5294, 0.9427], ["O", 0.78, 0.8131, 0.6995], ["O", 0.8914, 0.0047, 0.824], ["Sc", 0.1995, 0.951, 0.8685]]}, "definitions": "The barrier for holes is the channel's valence edge less the insulator's, and that for electrons is the insulator's conduction edge less the channel's. By our own rule, the glass's valence edge passes over one filled level for every 20 anions, which in oxides usually puts it 0.2 to 0.7 eV under the highest, and with nitrogen can put it further. Its conduction edge passes over up to as many empty levels that are spread over fewer than ten atoms.", "run_times": ["r²SCAN and HSE06 on the channel's crystal (4 atoms): 11 s on 16 vCPUs (Intel Xeon).", "melt, quench and vibrations of the glass with PET-MAD, 6 runs (119 atoms): 2,508 to 2,598 s each on 4 vCPUs (AMD EPYC).", "r²SCAN relaxation of the glass in the DFT code, 6 runs (119 atoms): 114 to 399 s each on 16 vCPUs (AMD EPYC).", "levels of the glass in the DFT code, once with HSE06 and twice with dielectric-dependent PBE0, 6 runs (119 atoms): 229 to 362 s each on 16 vCPUs (AMD EPYC).", "melt and quench of the insulator on the channel with PET-MAD, 10 runs (298 atoms): 1,165 to 2,798 s each on 16 vCPUs (AMD EPYC).", "r²SCAN relaxation of the stack in the DFT code, 10 runs (388 atoms): 379 to 977 s each on 16 vCPUs (AMD EPYC, Intel Xeon)."]}